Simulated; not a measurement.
{"property": "binding energies and charge levels of a defect pair", "host": "wurtzite GaN", "formula": "GaN", "space_group": "P6_3mc", "defect": "P on a site of N next to an interstitial F", "symbol": "P_N–F_i", "method": "The defects' values and the gaps are calculated by DFT, and not measured. The main ones are the hybrid HSE06's, with r²SCAN's beside them where those were obtained. The program is the DFT code, a plane-wave PAW code, at 420 eV, with one mean-value k-point in each supercell. In every functional the cell is held at r²SCAN's lattice, and the host's sites and the distances between them are r²SCAN's. At each charge r²SCAN relaxed many starts in the small cell (sites, bonds made or broken, spins and random moves), and the best of those in the main cell. HSE06 then relaxed the best few at the charges that might be stable, with further starts where a carrier might settle on one atom. Charged cells have Kumagai and Oba's correction (Phys. Rev. B 89, 195205), by our own code, with the static permittivity. Band edges are the perfect crystal's in the same functional, a hybrid's from a coarse mesh plus r²SCAN's change to a fine one, and they aren't shifted to the measured gap. As a check of the size, r²SCAN's lowest structures were relaxed again in the large cell. There is no spin–orbit coupling, dispersion term or vibrational energy. Each run's spin is collinear and fixed. Open shells with no net spin were tried only on dangling bonds in a covalent crystal, or where some moments had turned over by themselves. Holes on separate anions were mostly tried only with parallel spins, so their net spin is undecided.", "known_error": "Against 60 measured levels of pairs, most of them in Si and none a deep one in an oxide, this method's HSE06 missed by 0.09 eV on average and by at most 0.42, so close levels or spins may be in the wrong order, and 14 of the 60 came out metastable or at or beyond a band's edge. Against 18 measured binding energies HSE06 missed by 0.21 eV on average and by at most 0.74, nearly always binding too strongly. Other functionals' values weren't checked against measurements. Levels in wide-gap oxides and nitrides are probably less sure, since they move with the share of exact exchange. The large cell moved about 95% of r²SCAN's levels and bindings by 0.09 eV or less, though it tends to move a layered host's further. Searching 61 defects again, with three times the random moves, found a lower state in HSE06 for 5 of them, by 0.2 to 0.5 eV, and at 7 of 183 stable charges.", "definitions": "The two parts are nearest neighbours of their kinds of site, and an interstitial lies beside its partner or on an atom beside it. A binding energy is the separate parts' energy less the pair's, so it's positive where they attract. At a fixed charge the parts share it in the cheapest way that their counted states allow, which may leave a hole (h⁺) or an electron (e⁻) to the crystal. At a given Fermi level each has its own stable charge, and electrons come and go at that level. A neutral defect is the lowest of its neutral state and its charged ones with their carriers given to the crystal, at the band's edge or self-trapped. Each charge has the lowest sites, shape and spin that were found for it, so a level may join states on unlike sites. Levels are thermodynamic. Stable charges, structures and unlabelled values are HSE06's. A level at or just beyond an edge is of a localised state, and may lie inside the real gap, above all where HSE06's is too narrow. Another functional's values are for the same charges, from its own valence band, and may lie outside its own gap. They're left out where no such state was obtained in it, or its lowest isn't counted. A state isn't counted if a carrier has over 30% of its weight spread on the far half of the atoms, so shallow, hydrogen-like levels are missing, and such a donor or acceptor shows as charged across the gap. Nor is one in which the host breaks down at an extreme charge, by joining its anions with more holes than the parts bring or by further atoms leaving their sites, though most that have a milder charge's shape do count, as do most pairs with v_O at +2. Such states weren't searched in full. A state's energy is its cell's less the perfect cell's, with its electrons exchanged at the valence band's top and no reservoir for its atoms. Its nearest atoms are in Å from its middle. An atom's moment is the spin in its share of the cell, which can be a neighbour's dangling bond's. A small v is a vacancy.", "notes_with_values_in_HSE06_unless_they_name_another_method": ["Some of these results are doubtful; see the notes after them."], "band_gap_eV": {"HSE06": 3.2, "r2SCAN": 2.35}, "binding_energies": {"at_fixed_charge": [{"reaction": "P_N(+1) + F_i(+1) + h⁺ → P_N–F_i(+3)", "binding_eV": {"HSE06": 3.28}}, {"reaction": "P_N(0) + F_i(+1) → P_N–F_i(+1)", "binding_eV": {"HSE06": 1.54, "r2SCAN": 1.55, "r2SCAN_in_the_large_cell": 1.56}}, {"reaction": "P_N(0) + F_i(-1) → P_N–F_i(-1)", "binding_eV": {"HSE06": 0.0, "r2SCAN": 0.0, "r2SCAN_in_the_large_cell": 0.02}}], "by_fermi_level_in_HSE06": [{"fermi_level": "the valence band's top", "reaction": "P_N(+1) + F_i(+1) → P_N–F_i(+3) + e⁻", "binding_eV": {"HSE06": 3.28}}, {"fermi_level": "mid-gap", "reaction": "P_N(0) + F_i(-1) → P_N–F_i(-1)", "binding_eV": {"HSE06": 0.0}}, {"fermi_level": "the conduction band's bottom", "reaction": "P_N(0) + F_i(-1) → P_N–F_i(-1)", "binding_eV": {"HSE06": 0.0}}], "between_neutral_defects_in_HSE06": {"binding_eV": {"HSE06": 0.55}, "with_their_carriers_in_the_crystal": []}}, "stable_charges_in_HSE06": [3, 1, -1], "charge_transition_levels": [{"transition": "(+3/+1)", "above_valence_band_eV": {"HSE06": 0.95, "r2SCAN": 0.34, "r2SCAN_in_the_large_cell": 0.36}, "below_conduction_band_in_HSE06_eV": 2.25}, {"transition": "(+1/-1)", "above_valence_band_eV": {"HSE06": 1.5, "r2SCAN": 0.88, "r2SCAN_in_the_large_cell": 0.87}, "below_conduction_band_in_HSE06_eV": 1.7}], "levels_of_metastable_charges_between": [{"transition": "(+3/+2)", "above_valence_band_eV": {"HSE06": 1.19, "r2SCAN": 0.51}, "below_conduction_band_in_HSE06_eV": 2.0}, {"transition": "(+2/+1)", "above_valence_band_eV": {"HSE06": 0.7, "r2SCAN": 0.18}, "below_conduction_band_in_HSE06_eV": 2.5}, {"transition": "(+1/0)", "above_valence_band_eV": {"HSE06": 1.78, "r2SCAN": 1.03}, "below_conduction_band_in_HSE06_eV": 1.42}, {"transition": "(0/-1)", "above_valence_band_eV": {"HSE06": 1.22, "r2SCAN": 0.73}, "below_conduction_band_in_HSE06_eV": 1.98}], "parts_alone": {"P_N": {"stable_charges_in_HSE06": [1, 0], "charge_transition_levels": [{"transition": "(+1/0)", "above_valence_band_eV": {"HSE06": 0.16, "r2SCAN": -0.08, "r2SCAN_in_the_large_cell": -0.07}, "below_conduction_band_in_HSE06_eV": 3.04}]}, "F_i": {"stable_charges_in_HSE06": [1, -1], "charge_transition_levels": [{"transition": "(+1/-1)", "above_valence_band_eV": {"HSE06": 0.73, "r2SCAN": 0.1, "r2SCAN_in_the_large_cell": 0.1}, "below_conduction_band_in_HSE06_eV": 2.47}], "levels_of_metastable_charges_between": [{"transition": "(+1/0)", "above_valence_band_eV": {"HSE06": 0.78, "r2SCAN": 0.05, "r2SCAN_in_the_large_cell": 0.05}, "below_conduction_band_in_HSE06_eV": 2.42}, {"transition": "(0/-1)", "above_valence_band_eV": {"HSE06": 0.67, "r2SCAN": 0.16, "r2SCAN_in_the_large_cell": 0.14}, "below_conduction_band_in_HSE06_eV": 2.52}]}}, "states": [{"method": "HSE06", "charge": 3, "stable_for_fermi_levels_eV": [0.0, 0.95], "net_spin_μB": 0, "structure": "One P lies between the sites, with 2 N at 1.70 to 1.77 Å and 3 Ga at 2.15 to 2.59 Å. One F lies 0.73 Å from a 4-fold site of N, with 3 Ga at 1.92 to 2.21 Å and 1 P at 2.43 Å. Those two atoms are 2.43 Å apart. Of the host's other atoms, these have drawn apart: Ga–N from 1.95 to 2.82 Å and Ga–N from 1.95 to 2.91 Å.", "energy_eV": {"HSE06": -1178.046}, "of_which_Kumagai_Oba_correction_eV": 1.728, "nearest_atoms": ["P -1.21 0.03 -0.14", "F 1.21 -0.03 0.14", "N -2.88 -0.11 0.14", "N -1.10 0.91 -1.68", "Ga 2.41 1.16 1.04", "Ga -0.96 1.56 1.35", "Ga 0.62 0.03 -1.98", "Ga 0.43 -1.94 0.96", "Ga -2.95 -0.03 -1.87", "N 3.81 0.12 0.33"]}, {"method": "HSE06", "charge": 2, "stable_for_fermi_levels_eV": null, "net_spin_μB": 1, "structure": "One P lies between the sites, with 1 N at 1.69 Å and 4 Ga at 2.14 to 2.66 Å. One F lies 0.74 Å from a 4-fold site of N, with 2 Ga at 1.93 Å and 1 P at 2.37 Å. Those two atoms are 2.37 Å apart. Of the host's other atoms, these have drawn apart: Ga–N from 1.95 to 2.89 Å. Its largest moments, in μB, are 0.64 on P and 0.12 on N.", "energy_eV": {"HSE06": -1176.851}, "of_which_Kumagai_Oba_correction_eV": 0.858}, {"method": "HSE06", "charge": 1, "stable_for_fermi_levels_eV": [0.95, 1.5], "net_spin_μB": 0, "structure": "One F lies between the sites, with 1 P at 1.65 Å, 1 Ga at 1.93 Å and 2 N at 2.44 Å. One P lies 0.41 Å from a 4-fold site of N, with 1 F at 1.65 Å, 4 Ga at 2.21 to 2.85 Å and 1 N at 2.83 Å. Those two atoms are 1.65 Å apart.", "energy_eV": {"HSE06": -1176.15}, "of_which_Kumagai_Oba_correction_eV": 0.268, "nearest_atoms": ["F 0.38 0.22 -0.70", "P -0.38 -0.22 0.70", "Ga -0.37 -0.21 -2.43", "Ga -2.29 -1.31 0.92", "Ga -0.41 1.96 1.15", "Ga 1.49 -1.34 1.15", "N 1.27 -1.21 -2.47", "N -0.41 1.71 -2.47", "Ga 2.78 -0.25 -1.67", "Ga 1.18 2.54 -1.67", "N 1.21 2.59 0.31", "N 2.85 -0.25 0.31"], "next_state_found": {"method": "HSE06", "higher_by_eV": {"HSE06": 0.19}, "net_spin_μB": 0, "structure": "One P lies 0.63 Å from a 4-fold site of N, with 1 F at 1.68 Å, 3 Ga at 2.18 to 2.26 Å and 1 N at 2.65 Å. One F lies between the sites, with 1 P at 1.68 Å, 1 Ga at 1.88 Å and 1 N at 2.31 Å. Those two atoms are 1.68 Å apart."}}, {"method": "HSE06", "charge": 0, "stable_for_fermi_levels_eV": null, "net_spin_μB": 1, "structure": "One F lies between the sites, with 1 P at 2.07 Å, 6 Ga at 2.07 to 2.68 Å and 5 N at 2.36 to 2.52 Å. One P lies on a 4-fold site of N, with 1 F at 2.07 Å and 4 Ga at 2.25 to 2.35 Å. Those two atoms are 2.07 Å apart. Its largest moments, in μB, are 0.40 on P, 0.14 on F and 0.12 on Ga.", "energy_eV": {"HSE06": -1174.373}, "of_which_Kumagai_Oba_correction_eV": 0}, {"method": "HSE06", "charge": -1, "stable_for_fermi_levels_eV": [1.5, 3.2], "net_spin_μB": 0, "structure": "One P lies on a 4-fold site of N, with 4 Ga at 2.16 to 2.25 Å and 1 F at 2.37 Å. One F lies between the sites, with 3 Ga at 1.94 to 2.13 Å, 5 N at 2.34 to 2.47 Å and 1 P at 2.37 Å. Those two atoms are 2.37 Å apart.", "energy_eV": {"HSE06": -1173.156}, "of_which_Kumagai_Oba_correction_eV": 0.057, "nearest_atoms": ["P 0.88 0.50 0.62", "F -0.88 -0.50 -0.62", "Ga -0.84 -2.29 -1.38", "Ga -2.41 0.42 -1.38", "Ga 0.75 0.43 -1.62", "Ga 2.63 1.51 1.36", "Ga 0.75 -1.62 1.29", "Ga -1.03 1.45 1.29", "N -2.58 0.49 0.64", "N -0.86 -2.47 0.64", "N -2.51 -1.45 -2.10", "N -0.86 1.44 -2.14", "N 0.81 -1.47 -2.14", "Ga -2.41 -1.39 1.20"], "next_state_found": {"method": "HSE06", "higher_by_eV": {"HSE06": 0.24}, "net_spin_μB": 0, "structure": "One P lies on a 4-fold site of N, with 4 Ga at 2.18 to 2.24 Å and 1 F at 2.54 Å. One F lies between the sites, with 3 Ga at 1.93 to 2.10 Å and 5 N at 2.27 to 2.47 Å. Those two atoms are 2.54 Å apart."}}], "search": {"charges_tried": [-3, -2, -1, 0, 1, 2, 3, 4, 5], "r2SCAN_relaxations_in_the_small_cell": 476, "r2SCAN_relaxations_in_the_main_cell": 45, "HSE06_relaxations": 30}, "host_crystal": {"lattice": "relaxed in r²SCAN", "primitive_cell_Å": ["3.1830 0.0000 0.0000", "-1.5915 2.7566 0.0000", "0.0000 0.0000 5.1833"], "atoms_Å": ["Ga 0.0000 1.8377 0.0001", "Ga 1.5915 0.9189 2.5917", "N 0.0000 1.8377 1.9530", "N 1.5915 0.9189 4.5447"], "static_permittivity_in_r2SCAN_xx_yy_zz": [9.6, 9.6, 10.6], "supercells": {"small": {"atoms": 72, "nearest_image_Å": 9.9}, "main": {"atoms": 156, "nearest_image_Å": 12.6, "matrix": [[3, -1, 1], [-2, -3, 2], [1, -2, -2]], "k_point": [0.23, 0.27, 0.25]}, "large": {"atoms": 312, "nearest_image_Å": 16.4}}}, "notes_on_the_results": {"notes_with_values_in_HSE06_unless_they_name_another_method": ["No state of P_N–F_i(+4) was found, as each relaxation that ended had changed it into other defects or distorted the whole cell.", "In r²SCAN, at some Fermi levels, the atoms of F_i are lower as another defect of charge +2, which isn't counted. There: One N lies between the sites, with 1 N at 1.38 Å and 2 Ga at 1.82 to 2.11 Å. One F lies 0.53 Å from a 4-fold site of N, with 4 Ga at 2.00 to 2.55 Å and 1 N at 2.40 Å. Those two atoms are 2.40 Å apart. Of the host's other atoms, these have drawn apart: N–Ga from 1.95 to 2.65 Å. Its largest moments, in μB, are 0.63 on N and 0.22 on N."]}, "run_times": ["search of many r²SCAN relaxations, four at a time, in the small cell, 12 runs (72 to 73 atoms): 505 to 1,480 s each on 16 vCPUs (AMD EPYC, Intel Xeon).", "r²SCAN relaxation, in the main cell, 46 runs: 49 to 417 s each on 8 vCPUs (AMD EPYC, Intel Xeon).", "HSE06 band edges, in the primitive cell (4 atoms): 11 s on 32 vCPUs (AMD EPYC).", "r²SCAN band edges, in the primitive cell, 2 runs (4 atoms): 6 to 9 s each on 32 vCPUs (AMD EPYC).", "HSE06 relaxation, in the main cell, 31 runs: 6 to 24 s each on one H100.", "r²SCAN relaxation, in the large cell: 58 s on 32 vCPUs (AMD EPYC).", "r²SCAN relaxation, in the large cell, 3 runs: 5 to 7 s each on one H100."]}